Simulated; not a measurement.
{"subject": "A step of wet etching: the In–As bond of In(OH)₂(H₂O)–AsH₂, attacked in water by OH⁻, with no further water molecules", "context": "The cluster is a free molecule that stands for one site of InAs, with no lattice to hold it. A metal starts with at most four neighbours here, fewer than it has in many solids, and so may react far more easily than its film. Its levels include its uptake of water, which is taken to be fast, so they aren't like for like with a nonmetal's. It can take up only the case's own few waters, which it shares with any second metal, so it may still have too few. The etchant is met in TMAH, KOH and ammonia baths. Clusters and etchants are crossed systematically, so this needn't be a workable etch, and one step's rate isn't a film's etch rate.", "cluster_smiles": "[OH][In:1]([OH])(<-[OH2])[AsH2:2]", "etchant_smiles": "[OH-:3]", "numbered_atoms": "1 is the centre, 2 leaves it, and 3 or an atom like it attacks. Protons on N, O, S and halogens are free to move, so the names are of the starting forms.", "total_charge": -1, "method": {"search": "A learned potential (OrbMol-v2), with a correction for the solvent that we fitted to DFT, searched at random for the complexes, intermediates and saddles, with protons passing directly or by way of the other molecules. It kept only paths on which the named etchant breaks the named bond, though a water may bind the centre too, and which leave the cluster's other bonds whole. So an attack by another of the molecules, on another bond or on a capping group may be faster. Most of that search ran on a quicker network that we taught to copy the potential, which then refined the lowest. A second search tried more of the waters on each metal, and other ways of sharing them and their protons, at the minima and saddles of the likelier paths, and a third did so again at those that then seemed to decide the barrier. DFT converged those that seemed clearly lower, and ωB97M-V chose among them. B3LYP-D4 binds each of a metal's ligands about 10 kJ/mol more weakly than ωB97M-V. That, and its liking for H₃O⁺, were then allowed for in choosing those forms, the paths and the side wells. All structures are closed shells, so no path by way of radicals, or of the solid's own electrons and holes, was searched.", "structures_and_vibrations": "B3LYP-D4 in PySCF, in a C-PCM continuum of water with SMD's radii (but at least 2 Å for metals), then converged the lowest candidates, followed each saddle downhill to both its ends by relaxations in short steps, and gave the vibrations, by differences of its forces. Its basis is def2-SVP on H to F, and def2-TZVP on heavier atoms without the main groups' f functions, with diffuse functions on N, chalcogens and halogens. Every structure, vibration and energy here is from DFT or beyond. ", "energies": "Final energies are single points by PySCF, in the def2-TZVPD basis with density fitting, in SMD's continuum of water at 25 °C, with SMD18's radii for Br and I and at least 2 Å for each metal. Elements past Kr have def2's scalar-relativistic core potentials, and there is no other relativity, no spin–orbit coupling and no counterpoise correction. The second continuum is C-PCM, with 1.2 times the van der Waals radii (1.32 Å for H, and at least 2.4 Å for metals) and no surface tensions. The values in a vacuum are on the same structures. There most ions with two or more negative charges don't bind their last electrons, which only the basis holds in. CCSD(T) is a composite estimate of its basis limit in a vacuum, with ωB97M-V's solvation energy added: Hartree–Fock in quadruple zeta, MP2's correlation extrapolated from triple and quadruple zeta (both by PySCF), and Psi4's DLPNO-CCSD(T) less its local MP2 in triple zeta, with its normal cut-offs, but for a tight one on pairs and looser ones on triples. The bases are jun-cc-pV(n+d)Z for H, B to F and Al to Cl, cc-pwCVnZ for the d block, and aug-cc-pwCVnZ less its highest diffuse shell for the heavier p block, with core potentials from Cu on. The d block's outer cores and the heavier p block's d shells are correlated, and other cores are frozen. On 14 small reactions of ours, the local approximation was 0.014 eV (0.6% of their mean size) from canonical CCSD(T) on average, and at most 0.04 eV (3%), and bound every complex a little too weakly.", "charges_and_bond_orders": "Charges, Wiberg's bond orders (both in intrinsic atomic orbitals) and frontier levels are ωB97M-V's in SMD. Atoms are numbered by their lines in that point's own structure, and angles are in degrees.", "free_energies": "A free energy adds to each method's energy the zero-point and thermal terms of a rigid rotor and harmonic oscillator, with Grimme's free-rotor entropy for soft modes, at 1 mol/L. Each state is the lowest arrangement that was found for it, with no symmetry number or entropy of conformers, so values are for one bond. Changes of conformer and of hydrogen bonds, the moves of protons away from an intermediate's centre or within the reactants' and products' complexes, and a metal's uptake of water are all taken to be fast.", "barriers_and_rates": "The barrier is the largest rise in free energy along the path, from the separate reactants, their complex, or any intermediate that is reached before that rise's top. B3LYP-D4, with estimated thermal terms, judges which minima off the path are so reached. But where such a minimum seemed deep enough to raise the barrier, and its way in lay within about 30 kJ/mol of that top, ωB97M-V at 25 °C settles it for all methods. Every method's barrier is along the path that is lowest by ωB97M-V, which needn't be its own lowest. Rates are Eyring's, with no tunnelling or recrossing. The continuum is that of pure water at 25 °C at every temperature, which is a rough stand-in for a hot or concentrated bath, and its own entropy is counted in the energy. Bringing molecules together costs a gas's entropy here, so a barrier from the separate reactants probably grows too fast with temperature, by roughly 15 kJ/mol in 100 K, and these rates give no reliable activation energy."}, "known_errors": "These calculations missed their check against measurements, in every method. On 31 measured rates of molecules in water, ωB97M-V's barriers are 13 kJ/mol (17%) off on average, which is over a hundredfold in rate. It orders 49 of 53 clearly different pairs of molecules' rates rightly, but its differences are about as far off as the measured ones are large. Against 19 etch rates of Si, Ge and their compounds, each taken as one site's barrier, it's 27 kJ/mol (30%) off, and orders only 16 of 21 clear pairs rightly, so it doesn't predict selectivities. Its 22 activation energies are 30 kJ/mol (51%) too low on average. No molecule tested an oxidation, fluoride's attack on Si, or any bond of Si or Ge but Si–O, and nothing tested HfO₂, ZrO₂, a low-k film or any III–V compound but AlN. For metals, ωB97M-V's barriers are 15 kJ/mol (29%) too low on average for eight exchanges on dissolved Al and Ga. Against nine etch rates of metals' oxides they are 44 (54%) too low, and order only 8 of 14 clear pairs rightly. The continuum alone hydrates a small ion too weakly, so with few waters the separate reactants lie too high, by tens of kJ/mol where there are none, and the levels above them are too low. The barrier can still be much higher, with so little water to carry a proton or hydrate the group that leaves. Water's own path also runs in such a bath, so a barrier above water's doesn't mean that this etchant slows the step. In our own tests, three new searches in place of the one, with an earlier and less thorough way of following them up, moved 102 barriers by 4 kJ/mol (6%) on average, 13 of them by over 10, and by at most 26. Converging and vibrating the structures again in a triple-zeta basis on every atom moved 21 smaller cases' barriers by 1.2 kJ/mol (1.4%) on average, and by at most 4. The forces leave out the grid's response. Adding it, on a finer grid, moved 34 structures' free energies by 0.3 kJ/mol on average (0.4% of a typical barrier), and by at most 3.", "separate_reactants": {"about": "The zero of every level is the cluster alone at 1 mol/L, and the etchant together with its waters at 1 mol/L, each in the continuum. Its metal has taken up no more water there, so the other levels include any that it then binds.", "cluster": {"centre": "In2", "centre's_charge": 1.33, "centre's_neighbours": [{"atoms": "In2–As5", "group": "AsH₂, which leaves", "length_ang": 2.59, "bond_order": 0.94, "charge": -0.16}, {"atoms": "In2–O1", "group": "OH", "length_ang": 2.078, "bond_order": 0.55, "charge": -1.02, "hydrogen_bonds_accepted": 0, "angle_from_the_leaving_atom": 128}, {"atoms": "In2–O3", "group": "OH₂", "length_ang": 2.346, "bond_order": 0.23, "charge": -0.73, "hydrogen_bonds_accepted": 0, "angle_from_the_leaving_atom": 106}, {"atoms": "In2–O4", "group": "OH", "length_ang": 2.08, "bond_order": 0.55, "charge": -1.02, "hydrogen_bonds_accepted": 0, "angle_from_the_leaving_atom": 128}], "highest_filled_eV": -8.872, "lowest_empty_eV": 0.272}, "etchant_with_its_waters": {"molecules": "OH⁻", "highest_filled_eV": -9.125}}, "mechanism": "hydrolysis, in which the metal's uptake of water isn't counted as a step of its own", "lowest_path_found": [{"point": "the reactants' complex", "molecules": "AsInH₅O₃⁻ + H₂O", "free_energy_at_25_C_kJ_per_mol": {"ωB97M-V": -73.6, "PBE0-D3(BJ)": -77.3, "r²SCAN-D4": -82.2, "LC-ωPBE-D3(BJ)": -73.6, "CCSD(T)": -76.6, "ωB97M-V in C-PCM": -116.4}, "energy_without_thermal_terms_by_ωB97M-V_kJ_per_mol": -113.7, "centre": "In2", "centre's_charge": 1.31, "centre's_neighbours": [{"atoms": "In2–As5", "group": "AsH₂, which leaves", "length_ang": 2.609, "bond_order": 0.89, "charge": -0.22}, {"atoms": "In2–O1", "group": "OH", "length_ang": 2.105, "bond_order": 0.52, "charge": -1.04, "hydrogen_bonds_accepted": 0, "angle_from_the_leaving_atom": 121}, {"atoms": "In2–O3", "group": "OH", "length_ang": 2.127, "bond_order": 0.47, "charge": -0.99, "hydrogen_bonds_accepted": 1, "angle_from_the_leaving_atom": 120}, {"atoms": "In2–O6", "group": "OH", "length_ang": 2.133, "bond_order": 0.47, "charge": -0.99, "hydrogen_bonds_accepted": 1, "angle_from_the_leaving_atom": 116}]}, {"point": "saddle 1", "what": "Between the two ends of its descents, In2–O6 forms and In2–As5 breaks.", "unstable_mode_per_cm": "55i", "that_mode_mostly_changes": ["In2–As5"], "free_energy_at_25_C_kJ_per_mol": {"ωB97M-V": 31.1, "PBE0-D3(BJ)": 28.0, "r²SCAN-D4": 19.7, "LC-ωPBE-D3(BJ)": 29.8, "CCSD(T)": 30.4, "ωB97M-V in C-PCM": -11.7}, "energy_without_thermal_terms_by_ωB97M-V_kJ_per_mol": -2.9, "centre": "In2", "centre's_charge": 1.57, "centre's_neighbours": [{"atoms": "In2–As5", "group": "AsH₂, which leaves", "length_ang": 3.744, "bond_order": 0.14, "charge": -0.6}, {"atoms": "In2–O1", "group": "OH", "length_ang": 2.06, "bond_order": 0.59, "charge": -1.0, "hydrogen_bonds_accepted": 0, "angle_from_the_leaving_atom": 79}, {"atoms": "In2–O3", "group": "OH", "length_ang": 2.063, "bond_order": 0.59, "charge": -1.01, "hydrogen_bonds_accepted": 0, "angle_from_the_leaving_atom": 161}, {"atoms": "In2–O4", "group": "OH", "length_ang": 2.06, "bond_order": 0.58, "charge": -1.0, "hydrogen_bonds_accepted": 0, "angle_from_the_leaving_atom": 81}, {"atoms": "In2–O6", "group": "OH₂", "length_ang": 2.24, "bond_order": 0.28, "charge": -0.75, "hydrogen_bonds_accepted": 0, "angle_from_the_leaving_atom": 59}], "other_imaginary_modes_counted_as_real_per_cm": ["16i"]}, {"point": "intermediate 1", "what": "an intermediate with the bond broken, and no new group other than water on the metal", "molecules": "InH₅O₄ + AsH₂⁻", "free_energy_at_25_C_kJ_per_mol": {"ωB97M-V": 29.0, "PBE0-D3(BJ)": 25.4, "r²SCAN-D4": 17.8, "LC-ωPBE-D3(BJ)": 25.4, "CCSD(T)": 27.0, "ωB97M-V in C-PCM": -13.9}, "energy_without_thermal_terms_by_ωB97M-V_kJ_per_mol": 0.9, "centre": "In2", "centre's_charge": 1.62, "centre's_neighbours": [{"atoms": "In2–As5", "group": "AsH₂, which leaves", "length_ang": 4.291, "bond_order": 0.06, "charge": -0.63}, {"atoms": "In2–O1", "group": "OH", "length_ang": 2.055, "bond_order": 0.59, "charge": -1.01, "hydrogen_bonds_accepted": 0, "angle_from_the_leaving_atom": 64}, {"atoms": "In2–O3", "group": "OH", "length_ang": 2.058, "bond_order": 0.6, "charge": -1.0, "hydrogen_bonds_accepted": 0, "angle_from_the_leaving_atom": 147}, {"atoms": "In2–O4", "group": "OH", "length_ang": 2.057, "bond_order": 0.59, "charge": -1.01, "hydrogen_bonds_accepted": 0, "angle_from_the_leaving_atom": 95}, {"atoms": "In2–O6", "group": "OH₂", "length_ang": 2.214, "bond_order": 0.31, "charge": -0.75, "hydrogen_bonds_accepted": 0, "angle_from_the_leaving_atom": 47}]}, {"point": "saddle 2", "what": "Between the two ends of its descents, H9 moves from O4 to As5.", "unstable_mode_per_cm": "1172i", "that_mode_mostly_changes": ["O4–H9", "As5–H9"], "free_energy_at_25_C_kJ_per_mol": {"ωB97M-V": 31.0, "PBE0-D3(BJ)": 24.3, "r²SCAN-D4": 11.9, "LC-ωPBE-D3(BJ)": 24.6, "CCSD(T)": 29.1, "ωB97M-V in C-PCM": -13.1}, "energy_without_thermal_terms_by_ωB97M-V_kJ_per_mol": 13.3, "centre": "In2", "centre's_charge": 1.61, "centre's_neighbours": [{"atoms": "In2–As5", "group": "AsH₂, which leaves", "length_ang": 4.227, "bond_order": 0.05, "charge": -0.42}, {"atoms": "In2–O1", "group": "OH", "length_ang": 2.066, "bond_order": 0.57, "charge": -1.02, "hydrogen_bonds_accepted": 0, "angle_from_the_leaving_atom": 96}, {"atoms": "In2–O3", "group": "OH", "length_ang": 2.065, "bond_order": 0.58, "charge": -1.01, "hydrogen_bonds_accepted": 0, "angle_from_the_leaving_atom": 149}, {"atoms": "In2–O4", "group": "OH₂", "length_ang": 2.153, "bond_order": 0.38, "charge": -0.83, "hydrogen_bonds_accepted": 0, "angle_from_the_leaving_atom": 44}, {"atoms": "In2–O6", "group": "OH", "length_ang": 2.066, "bond_order": 0.57, "charge": -1.02, "hydrogen_bonds_accepted": 0, "angle_from_the_leaving_atom": 67}], "other_changing_bonds": [{"atoms": "O4–H9", "length_ang": 1.226, "bond_order": 0.41}, {"atoms": "As5–H9", "length_ang": 1.846, "bond_order": 0.51}]}, {"point": "the products' complex", "molecules": "InH₄O₄⁻ + AsH₃", "free_energy_at_25_C_kJ_per_mol": {"ωB97M-V": -31.3, "PBE0-D3(BJ)": -22.0, "r²SCAN-D4": -32.5, "LC-ωPBE-D3(BJ)": -36.3, "CCSD(T)": -35.7, "ωB97M-V in C-PCM": -57.7}, "energy_without_thermal_terms_by_ωB97M-V_kJ_per_mol": -53.0, "centre": "In2", "centre's_charge": 1.56, "centre's_neighbours": [{"atoms": "In2–As5", "group": "AsH₃, which leaves", "length_ang": 3.917, "bond_order": 0.05, "charge": 0.12}, {"atoms": "In2–O1", "group": "OH", "length_ang": 2.082, "bond_order": 0.55, "charge": -1.03, "hydrogen_bonds_accepted": 0}, {"atoms": "In2–O3", "group": "OH", "length_ang": 2.083, "bond_order": 0.54, "charge": -1.02, "hydrogen_bonds_accepted": 0}, {"atoms": "In2–O4", "group": "OH", "length_ang": 2.08, "bond_order": 0.55, "charge": -1.02, "hydrogen_bonds_accepted": 0}, {"atoms": "In2–O6", "group": "OH", "length_ang": 2.08, "bond_order": 0.55, "charge": -1.03, "hydrogen_bonds_accepted": 0}]}], "barrier": {"at_25_C_kJ_per_mol": {"ωB97M-V": 104.8, "PBE0-D3(BJ)": 105.3, "r²SCAN-D4": 101.9, "LC-ωPBE-D3(BJ)": 103.4, "CCSD(T)": 106.9, "ωB97M-V in C-PCM": 104.7}, "range_over_the_methods_kJ_per_mol": 5.0, "that_range_as_percent_of_ωB97M-V's_barrier": 5, "by_ωB97M-V_it_runs": "from the reactants' complex to saddle 1", "its_parts_by_ωB97M-V_kJ_per_mol": {"energy_in_a_vacuum": 90.2, "the_continuum": 20.6, "zero_point_energy": -5.9, "thermal_enthalpy": -0.8, "minus_T_times_entropy": 0.7}, "the_same_rise_by_the_structures'_B3LYP-D4_kJ_per_mol": 126.0}, "rates": [{"celsius": 25, "barrier_by_ωB97M-V_kJ_per_mol": 104.8, "log10_of_the_rate_per_second_with_1_mol_per_L_of_etchant": {"ωB97M-V": -5.6, "PBE0-D3(BJ)": -5.7, "r²SCAN-D4": -5.1, "LC-ωPBE-D3(BJ)": -5.3, "CCSD(T)": -5.9, "ωB97M-V in C-PCM": -5.6}}, {"celsius": 80, "barrier_by_ωB97M-V_kJ_per_mol": 104.9, "log10_of_the_rate_per_second_with_1_mol_per_L_of_etchant": {"ωB97M-V": -2.6, "PBE0-D3(BJ)": -2.7, "r²SCAN-D4": -2.2, "LC-ωPBE-D3(BJ)": -2.5, "CCSD(T)": -3.0, "ωB97M-V in C-PCM": -2.6}}], "net_reaction": {"about": "That bond's reaction with the neutral reagent, between separate molecules in the continuum with no explicit water, each at 1 mol/L but for water, which is pure. Against eight measured equilibria, ωB97M-V's net reactions are 28 kJ/mol (109%) too favourable for the four in which HF replaces a borate's OH, and 6 (47%) off on average for the rest.", "smiles": "O + [OH][In]([OH])(<-[OH2])[AsH2] >> [AsH3] + [OH][In]([OH])([OH])<-[OH2]", "free_energy_at_25_C_kJ_per_mol": {"ωB97M-V": 39.3, "PBE0-D3(BJ)": 50.1, "r²SCAN-D4": 41.3, "LC-ωPBE-D3(BJ)": 35.0, "CCSD(T)": 39.5, "ωB97M-V in C-PCM": 41.1}, "energy_without_thermal_terms_by_ωB97M-V_kJ_per_mol": 62.0}, "other_saddles_or_held_points": {"about": "These are the structures' own B3LYP-D4 energies, with no thermal terms, above the reactants' complex. None is on the paths above.", "list": [{"between": ["the reactants' complex", "an intermediate with the bond whole, and no new group other than water on the metal"], "is_a_saddle": true, "energy_kJ_per_mol": 160.4, "changing_bonds_ang": ["As–H 1.56", "O–H 1.76"]}]}, "starts_in_the_search": 9758, "series": ["In(OH)₂(H₂O) bound to an element of group V, in which what changes is the group that leaves", "M(OH)₂(H₂O)–AsH₂, in which what changes is the element M", "In(OH)₂(H₂O)–AsH₂ with each etchant"], "structures_ang": {"the separate cluster": ["O -0.539 2.284 -0.703", "In -0.107 0.570 0.389", "O -0.529 -0.839 -1.438", "O -1.982 0.349 1.265", "As 2.180 -0.184 1.342", "H 0.273 2.638 -1.095", "H -0.407 -1.780 -1.226", "H -1.444 -0.767 -1.762", "H -1.946 -0.334 1.951", "H 2.767 -0.292 -0.064", "H 1.734 -1.646 1.341"], "the reactants' complex": ["O -0.697 -1.614 1.846", "In -0.444 -0.523 0.065", "O -0.440 1.377 1.021", "O 2.298 1.449 1.098", "As -1.986 -0.928 -2.001", "O 1.641 -0.848 -0.245", "H -0.798 -2.555 1.639", "H -0.840 2.033 0.430", "H 1.326 1.626 1.164", "H 2.278 0.604 0.582", "H -2.976 0.146 -1.553", "H -1.194 0.064 -2.852", "H 1.831 -0.829 -1.195"], "saddle 1": ["O -1.034 -1.118 1.542", "In 0.520 0.089 0.931", "O 2.057 -0.332 2.242", "O 0.369 2.119 0.618", "As -1.624 0.042 -2.138", "O 1.303 -0.692 -1.016", "H -1.677 -1.118 0.814", "H 2.765 0.321 2.136", "H -0.295 2.241 -0.081", "H 1.464 -1.653 -1.000", "H -1.821 1.373 -1.402", "H -2.460 -0.720 -1.102", "H 0.432 -0.554 -1.543"], "intermediate 1": ["O 1.637 -0.983 0.417", "In -0.239 -1.117 -0.410", "O -1.293 -2.832 0.015", "O -0.442 -0.587 -2.388", "As 0.998 2.777 0.902", "O -1.260 0.510 0.692", "H 1.762 -0.049 0.664", "H -1.076 -3.125 0.914", "H -1.094 -1.170 -2.806", "H -2.020 0.881 0.208", "H 1.528 2.530 -0.516", "H 2.074 1.872 1.518", "H -0.574 1.292 0.790"], "saddle 2": ["O -1.887 -0.861 1.400", "In 0.078 -0.274 1.143", "O 0.941 0.117 2.977", "O -0.026 1.520 -0.043", "As -0.252 0.632 -2.973", "O 1.237 -1.492 -0.057", "H -2.033 -1.095 2.329", "H 1.900 0.206 2.865", "H -0.131 1.200 -1.221", "H -0.818 2.046 0.161", "H -1.124 -0.587 -2.659", "H 1.032 -0.204 -2.945", "H 1.083 -1.208 -0.975"], "the products' complex": ["O 0.498 1.928 1.158", "In 1.099 -0.039 0.837", "O -0.424 -1.416 1.189", "O 2.607 -0.450 2.210", "As -1.568 0.255 -2.017", "O 1.905 -0.145 -1.077", "H -0.054 1.968 1.954", "H -1.088 -1.334 0.487", "H 1.173 -0.031 -1.706", "H 2.873 -1.378 2.124", "H -2.796 0.626 -2.843", "H -2.029 1.055 -0.806", "H -2.195 -1.040 -1.509"]}, "run_times": ["search by a learned potential (OrbMol-v2) plus a model of solvation, 4 runs (11 to 13 atoms): 110 to 1,506 s each on 16 vCPUs (AMD EPYC).", "convergence of saddles, with the descents to their ends, by B3LYP-D4 in C-PCM water, in PySCF, 8 runs (13 atoms): 191 to 873 s each on 4 vCPUs (AMD EPYC, Intel Xeon).", "relaxation of the lowest candidates by B3LYP-D4 in C-PCM water, in PySCF, 9 runs (2 to 13 atoms): 13 to 424 s each on 4 vCPUs (AMD EPYC, Intel Xeon).", "vibrations by B3LYP-D4 in C-PCM water, in PySCF, 5 runs (13 atoms): 133 to 168 s each on 16 vCPUs (AMD EPYC, Intel Xeon).", "def2-TZVPD single points in PySCF, in four functionals in SMD water, and in ωB97M-V also in C-PCM and a vacuum, 13 runs (2 to 13 atoms): 11 to 259 s each on 4 vCPUs (AMD EPYC, Intel Xeon).", "vibrations by B3LYP-D4 in C-PCM water, in PySCF, 5 runs (2 to 11 atoms): 4 to 252 s each on 4 vCPUs (AMD EPYC).", "search by a learned potential (OrbMol-v2) plus a model of solvation, 4 runs (2 to 10 atoms): 10 to 211 s each on 4 vCPUs (AMD EPYC)."]}